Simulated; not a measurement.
{"film": "amorphous La₂O₃", "guest": "Zn", "charge": "+2", "method": "Plane-wave PAW DFT in our DFT code, at Γ, in fixed periodic cells with one added atom of the guest. Many starts were proposed by a learned potential, and r²SCAN found every structure here, with a cutoff of 330 eV, coarse grids and a held total spin. Energies are single points at those structures, with a free spin and the program's search for lower electronic states, in r²SCAN, r²SCAN+rVV10 and PBEsol at 570 eV, and in HSE06 and DD-PBE0 at 510 eV. (The cutoffs are smooth, and the program's warnings quote their upper ends, 10% higher.) Another method may prefer another site, spin or path than r²SCAN's. DD-PBE0 is PBE0 with 1/ε∞ of exact exchange, here 0.24. A full shell with a wide gap was tested for a magnetic state only in r²SCAN. There is no spin–orbit coupling, and no thermal or zero-point term. A cell's highest filled and lowest empty Kohn–Sham levels are given where they lie at the guest, shifted for its images, which can put them outside the gap.", "cells": "The film is modelled by 6 periodic cells, with no surface, which were chosen from 9 for a low energy and a wide gap. First the learned potential PET-MAD-S 1.6 quenched them from the melt at a median rate of about 400 K/ps, with springs to keep hot anions from pairing. r²SCAN, in an earlier build of our DFT code, then aged each by keeping whichever of over 100 local disturbances lowered it, and r²SCAN+rVV10 relaxed it to zero stress. This record uses 2 of them. Cell 2 is left out, as its film partly crystallised during the searches.", "check_against_measurements": "This film and charge haven't been checked. In the method's main check, which it missed, singly charged ions' barriers in SiO₂ and As₂Se₃ were about a quarter too low. Six looser comparisons were from 56% too low to 31% too high, and four disputed or doubtful measurements were missed by factors of 2 to 9.", "known_errors": "Cells' barriers scatter by a median 21% of their mean. A missed chain leaves a barrier too high, and a missed site too low. Searched twice as hard from another seed, 11 barriers under 2.8 eV moved by a mean of 7% (37% at worst). Higher ones are usually too high: 11 moved by a mean of 12% (39% at worst), mostly downwards. The RPA, at r²SCAN's structures, differed from 113 full shells' barriers by a mean of 4%, and VASP's r²SCAN from 14 barriers by 1%. In cells four times as large, 9 barriers at charge +1 moved by a mean of 1.4%, and 3 other saddles weren't found again. Real films have rarer and deeper traps, and other defects, than a few small cells do.", "film_alone": {"atoms_in_a_cell": {"La": 42, "O": 63}, "density_g_per_cm3": 6.2, "r²SCAN_permittivity_at_Γ_as_a_median_of_three_cells": {"static": 26.45, "optical": 4.24}, "gap_at_Γ_eV": {"r²SCAN": 3.77, "r²SCAN+rVV10": 3.68, "PBEsol": 3.3, "HSE06": 4.79, "DD-PBE0": 5.44}}, "definitions": "A cell's barrier is the highest top on the lowest chain of hops found that takes the guest from its lowest site to a site at least 10 Å away, and counts from the lowest site. The search, in r²SCAN, pulled the guest from the low sites in many directions, ran elastic bands between some of them, converged the saddles that mattered, and relaxed to both sides of each. The other methods were run only at the first site and r²SCAN's one or two highest tops, so they can miss their own highest. It's that atom's own barrier, with no field and no other defect. The charge is the whole cell's, and the barrier has no correction for its images. The film's strain energy is that of its atoms as they stand, with the guest taken away, over the untouched film. Its lasting change compares the last site with the first, each emptied and relaxed. Two of the film's atoms count as bonded up to 0.33 Å over their covalent radii's sum, unless both are Si, Ge, B or P and they share two or more N, O or C neighbours. A bond is listed as broken or made only if their distance also changes by over 0.5 Å, and a metal's contacts with metals, Si or Ge aren't listed.", "this_charge's_mean_energy_over_the_stablest_at_mid-gap_eV": {"r²SCAN": 0.0, "HSE06": 0.0}, "mean_barrier_eV": {"r²SCAN": 2.38, "r²SCAN+rVV10": 2.36, "PBEsol": 2.26, "HSE06": 2.48, "DD-PBE0": 2.48}, "methods_spread_percent_of_r²SCAN's": 9, "methods_agree_on_the_cells'_order": true, "rates": {"about": "log₁₀ of the rate a second of such a move, from each method's mean barrier, with an assumed prefactor of 10¹³ a second, no field, and the film and the charge unchanged. An error of 0.2 eV is 1.5 powers of ten at 400 °C.", "100 °C": {"r²SCAN": -19.1, "r²SCAN+rVV10": -18.9, "PBEsol": -17.5, "HSE06": -20.5, "DD-PBE0": -20.5, "r²SCAN's_slowest_and_fastest_cells": [-19.9, -18.2]}, "400 °C": {"r²SCAN": -4.8, "r²SCAN+rVV10": -4.7, "PBEsol": -3.9, "HSE06": -5.6, "DD-PBE0": -5.6, "r²SCAN's_slowest_and_fastest_cells": [-5.3, -4.3]}}, "by_cell": {"cell 1": {"search": "7 paths that a learned potential proposed, 128 pulls and 3 bands met 90 sites and 22 converged saddles, in 9,125 force calls, of which the last 3,825 gained little or nothing.", "barrier_eV": {"r²SCAN": 2.44, "r²SCAN+rVV10": 2.42, "PBEsol": 2.35, "HSE06": 2.6, "DD-PBE0": 2.59}, "r²SCAN": {"lowest_site": {"film's_bonds_changed": {"broken": {"La–O": 3}, "made": {"La–O": 1}}, "neighbours_Å": "O 1.89, O 1.94, O 2.00, O 2.08, La 2.98", "guest's_Bader_charge_e": 1.2, "cell's_moment_μB": 0, "film's_strain_energy_eV": 2.82, "atoms_within_3.6_Å_of_the_guest_xyz": "O 1.06 -1.44 0.60; O -1.91 -0.20 0.26; O 0.87 0.73 -1.65; O 0.34 1.86 0.87; La -1.66 2.39 -0.65; La 1.93 -0.01 2.49; La 2.70 -1.21 -1.30; La 2.35 2.35 -0.71; La -0.48 -0.16 -3.36; La -2.36 0.44 2.50; O 3.48 0.45 0.21"}, "highest_top": {"distance_from_the_lowest_site_Å": 6.6, "film's_bonds_changed_since_then": {"broken": {"La–O": 3}, "made": {"La–O": 4}}, "neighbours_Å": "O 1.86, O 1.90, O 1.91, O 2.39, La 2.74, La 2.81", "guest's_Bader_charge_e": 1.17, "cell's_moment_μB": 0, "film's_strain_energy_eV": 3.75, "atoms_within_3.6_Å_of_the_guest_xyz": "O 0.79 1.66 -0.25; O -1.87 0.21 0.19; O 0.30 -1.83 -0.44; O 1.03 -0.61 2.07; La -1.12 -1.55 1.96; La 2.77 -0.31 0.34; La -1.33 2.07 -1.62; O -1.82 -0.11 -2.67; La 0.15 -1.62 -2.89; O -1.10 1.94 2.71; O 2.22 -0.69 -2.71"}, "hops": [{"top_eV": 2.29, "neighbours_at_the_top_Å": "O 1.95, O 1.99, O 2.04, O 2.09, La 2.73", "next_site_eV": 0.84, "neighbours_there_Å": "O 1.90, O 1.92, O 1.95, O 1.98, La 2.86", "guest_moves_Å": 5.3, "film's_largest_move_Å": 1.5, "lesser_sites_passed": 3}, {"top_eV": 1.8, "neighbours_at_the_top_Å": "O 1.88, O 1.91, O 1.92, La 2.92", "next_site_eV": 0.86, "neighbours_there_Å": "O 1.93, O 1.95, O 2.01, O 2.04", "guest_moves_Å": 5.2, "film's_largest_move_Å": 1.2, "lesser_sites_passed": 6}, {"top_eV": 1.89, "neighbours_at_the_top_Å": "O 1.86, O 1.87, O 1.91, La 2.84, La 2.85", "next_site_eV": 1.29, "neighbours_there_Å": "O 1.90, O 1.91, O 1.92, O 1.94, La 2.85", "guest_moves_Å": 2.7, "film's_largest_move_Å": 1.2, "lesser_sites_passed": 1}, {"top_eV": 1.93, "neighbours_at_the_top_Å": "O 1.86, O 1.88, O 1.90, O 2.47, La 2.81, La 2.89", "next_site_eV": 0.43, "neighbours_there_Å": "O 1.92, O 1.95, O 1.98, O 2.12", "guest_moves_Å": 2.1, "film's_largest_move_Å": 2.1, "lesser_sites_passed": 4}, {"top_eV": 2.36, "neighbours_at_the_top_Å": "O 1.86, O 1.88, O 2.18, La 2.90", "next_site_eV": 1.11, "neighbours_there_Å": "O 1.94, O 1.96, O 1.97, O 2.01", "guest_moves_Å": 4.2, "film's_largest_move_Å": 1.9, "lesser_sites_passed": 2}, {"top_eV": 2.44, "neighbours_at_the_top_Å": "O 1.86, O 1.90, O 1.91, O 2.39, La 2.74, La 2.81", "next_site_eV": 0.88, "neighbours_there_Å": "O 1.88, O 1.94, O 1.96, O 2.18, La 2.86, La 2.93", "guest_moves_Å": 7.7, "film's_largest_move_Å": 1.4, "lesser_sites_passed": 8}], "film's_bonds_changed_at_the_end": {"broken": {"La–O": 5}, "made": {"La–O": 5}}, "lasting_change_in_the_film_eV": 0.2}}, "cell 3": {"search": "4 paths that a learned potential proposed, 161 pulls and 13 bands met 105 sites and 19 converged saddles, in 11,761 force calls, of which the last 3,911 gained little or nothing.", "barrier_eV": {"r²SCAN": 2.31, "r²SCAN+rVV10": 2.31, "PBEsol": 2.18, "HSE06": 2.37, "DD-PBE0": 2.38}, "r²SCAN": {"lowest_site": {"film's_bonds_changed": {"broken": {"La–O": 1}, "made": {"La–O": 1}}, "neighbours_Å": "O 1.96, O 2.01, O 2.02, O 2.02, La 3.02", "guest's_Bader_charge_e": 1.2, "cell's_moment_μB": 0, "film's_strain_energy_eV": 3.33, "atoms_within_3.6_Å_of_the_guest_xyz": "O 0.07 -0.37 1.93; O 0.51 -1.02 -1.65; O -1.92 -0.49 -0.37; O 0.14 1.81 -0.90; La -1.96 2.21 0.63; La -1.73 -0.32 -2.80; La 1.84 -2.67 -0.77; La -1.72 -2.85 0.55; La 1.76 0.54 -2.96; O 0.46 -3.34 1.04"}, "highest_top": {"distance_from_the_lowest_site_Å": 3.1, "film's_bonds_changed_since_then": {"broken": {"La–O": 5}, "made": {"La–O": 4}}, "neighbours_Å": "O 1.86, O 1.89, O 2.08, O 2.35, La 2.79, La 2.81", "guest's_Bader_charge_e": 1.17, "cell's_moment_μB": 0, "film's_strain_energy_eV": 4.47, "atoms_within_3.6_Å_of_the_guest_xyz": "O 0.45 -1.53 -0.95; O 0.30 1.86 -0.15; O 0.04 -0.40 2.04; O -2.32 -0.29 0.25; La -1.01 -2.35 1.11; La -1.57 1.55 1.74; La 2.38 1.21 -1.45"}, "hops": [{"top_eV": 0.68, "neighbours_at_the_top_Å": "O 1.98, O 2.00, O 2.08, O 2.29", "next_site_eV": 0.3, "neighbours_there_Å": "O 1.91, O 1.98, O 1.99, O 2.19", "guest_moves_Å": 1.6, "film's_largest_move_Å": 1.3, "lesser_sites_passed": 1}, {"top_eV": 2.31, "neighbours_at_the_top_Å": "O 1.86, O 1.89, O 2.08, O 2.35, La 2.79, La 2.81", "next_site_eV": 1.0, "neighbours_there_Å": "O 1.86, O 1.86, O 1.94", "guest_moves_Å": 4.2, "film's_largest_move_Å": 1.3, "lesser_sites_passed": 2}, {"top_eV": 1.97, "neighbours_at_the_top_Å": "O 1.77, O 1.77, La 2.93", "next_site_eV": 0.17, "neighbours_there_Å": "O 1.93, O 1.97, O 1.99, O 2.21", "guest_moves_Å": 2.6, "film's_largest_move_Å": 1.4}, {"top_eV": 2.2, "neighbours_at_the_top_Å": "O 1.84, O 1.85, O 1.91, La 2.79, La 2.84", "next_site_eV": 0.93, "neighbours_there_Å": "O 1.96, O 2.00, O 2.01, O 2.03", "guest_moves_Å": 6.4, "film's_largest_move_Å": 0.7, "lesser_sites_passed": 7}, {"top_eV": 1.73, "neighbours_at_the_top_Å": "O 1.88, O 1.90, O 1.91, La 2.91", "next_site_eV": 0.53, "neighbours_there_Å": "O 1.92, O 1.92, O 1.99, O 2.04, La 2.95", "guest_moves_Å": 3.9, "film's_largest_move_Å": 1.0, "lesser_sites_passed": 1}], "film's_bonds_changed_at_the_end": {"broken": {"La–O": 2}, "made": {"La–O": 2}}, "lasting_change_in_the_film_eV": 0.11}}}, "run_times": ["further relaxations at one charge, in r²SCAN at the searches' cutoff, in our DFT code, 2 runs (106 atoms): 1,938 to 2,919 s each on 8 vCPUs (AMD EPYC).", "a stretch of the search for hops, in r²SCAN at the searches' cutoff, in our DFT code, 8 runs (106 atoms): 4 to 9,091 s each on 16 vCPUs (AMD EPYC, AMD EPYC 9755, Intel Xeon).", "searches for saddles and their ends with a learned potential, and not DFT, 4 runs (106 atoms): 417 to 539 s each on one shared H100.", "saddles from proposed paths, in r²SCAN at the searches' cutoff, in our DFT code, 2 runs (106 atoms): 2,681 to 26,427 s each on 8 vCPUs (AMD EPYC, Intel Xeon).", "bands that could complete a lower chain, in r²SCAN at the searches' cutoff, in our DFT code, 2 runs (106 atoms): 16 to 34 s each on one H100.", "single points in r²SCAN, with the search for lower states, in our DFT code, 8 runs (105 to 106 atoms): 78 to 1,137 s each on 8 vCPUs (AMD EPYC, AMD EPYC 9755, Intel Xeon).", "single points in r²SCAN, then r²SCAN+rVV10, then PBEsol, with the search for lower states, in our DFT code, 6 runs (106 atoms): 119 to 433 s each on 8 vCPUs (AMD EPYC, AMD EPYC 9755, Intel Xeon, Intel Xeon Platinum 8488C).", "single points in HSE06, then DD-PBE0, with the search for lower states, in our DFT code, 5 runs (106 atoms): 16 to 33 s each on one H100.", "relaxations of the film with the guest taken out, in r²SCAN at the searches' cutoff, in our DFT code, 2 runs (105 atoms): 1,668 to 3,004 s each on 4 vCPUs (Intel Xeon).", "a stretch of the search for hops, in r²SCAN at the searches' cutoff, in our DFT code (106 atoms): 478 s on one H100.", "single points in HSE06, then DD-PBE0, with the search for lower states, in our DFT code (106 atoms): 528 s on 16 vCPUs (Intel Xeon)."]}